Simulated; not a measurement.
{"formula": "BaCaCuGe2Si", "space_group": "Fmmm", "property": "Bader charges", "method": {"name": "r²SCAN, with Bader's analysis of the density", "program": "our DFT code", "known_error": "In our tests on over 100 crystals, our DFT code's and VASP's mean charges of an element differed by 0.01 e in the median, and by about 0.3 e at most, in perchlorates, where our DFT code's match a calculation with all the electrons."}, "notes": ["A Bader charge is not an oxidation state: in a salt it's usually smaller, and in an alloy it also counts how the atoms share the space.", "Our own script averages the atoms' charges, and gives any maximum of the density on a bond between two like atoms of a non-metal or metalloid to those atoms.", "Electrons between the atoms, as in an electride, count as an atom's unless the density has a maximum there."], "structure": {"cell": {"a": 8.402, "b": 9.43, "c": 14.406}, "sites": [["Ba", "8h", 0, 0.2479, 0], ["Ca", "8f", 0.25, 0.25, 0.25], ["Cu", "8i", 0, 0, 0.3287], ["Ge", "16n", 0.2485, 0, 0.4101], ["Si", "8i", 0, 0, 0.1728]], "relaxed_in": "r²SCAN", "starting_structure": "a calculated one from the Open Quantum Materials Database"}, "values": {"mean_charges_e": {"Ba": 1.22, "Ca": 1.44, "Cu": -0.44, "Ge": -0.85, "Si": -0.52}, "mean_basin_volumes_Å3": {"Ba": 26.2, "Ca": 15.6, "Cu": 20.7, "Ge": 27.2, "Si": 25.8}}, "ground_state": {"method": "r²SCAN", "program": "our DFT code", "energy_above_hull_meV_per_atom": 29, "magnetic_order": "none"}, "run_times": {"this_property": ["Our DFT code, r²SCAN single point with Bader charges (12 atoms, 360 k-points): 17 s on 16 vCPUs (AMD EPYC)."]}}